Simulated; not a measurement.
{"series": "Ti adatoms on faces of Nb", "what_changes": "the face", "about": "These values are gathered from the members' own records, and the series may have further members that aren't given here. A pair of members is compared in the methods that have both. The methods disagree on it if two put it in opposite orders, each by more than any stated margin, and it's otherwise too close to tell if one is within that margin. Signs are counted likewise. A percentage is null where the mean size is within the margin. Agreement between methods doesn't show that they're right.", "quantities": [{"quantity": "barrier for hopping, in the easiest direction, in eV", "methods_and_checks": ["Plane-wave PAW in the DFT code. Sites and paths were searched on a learned potential that was corrected to each member's first method, and were converged in every semilocal one, while any hybrid's values are single points. A barrier for hopping is the highest saddle on the lowest route that was found from the adatom's lowest site to a copy of it, less that site's energy. On flat faces, mostly of metals, r²SCAN+rVV10's barriers have a median error of 26% against 87 measurements, which misses our mark of 20%."], "members": [{"member": "Nb(100)", "note": "Its own record lists a doubt.", "r²SCAN+rVV10": 0.533, "PBEsol": 0.536, "RPBE": 0.514}, {"member": "Nb(110)", "note": "Its own record lists a doubt.", "r²SCAN+rVV10": 0.125, "PBEsol": 0.193, "RPBE": 0.17}], "agreement": {"margin": 0.02, "all methods": {"on_each_member's_sign": {"agree": 2, "disagree": 0}, "on_each_pair's_order": {"agree": 1, "disagree": 0}}, "PBEsol against r²SCAN+rVV10": {"on_each_member's_sign": {"agree": 2, "disagree": 0}, "on_each_pair's_order": {"agree": 1, "disagree": 0}, "mean_difference": 0.0355, "mean_absolute_difference_as_percent_of_the_mean_size": 10.8, "mean_absolute_difference_in_changes_between_members_as_percent_of_their_mean_size": 15.9}, "RPBE against r²SCAN+rVV10": {"on_each_member's_sign": {"agree": 2, "disagree": 0}, "on_each_pair's_order": {"agree": 1, "disagree": 0}, "mean_difference": 0.013, "mean_absolute_difference_as_percent_of_the_mean_size": 9.7, "mean_absolute_difference_in_changes_between_members_as_percent_of_their_mean_size": 15.7}}}, {"quantity": "adsorption energy, in eV", "methods_and_checks": ["Plane-wave PAW in the DFT code. Sites and paths were searched on a learned potential that was corrected to each member's first method, and were converged in every semilocal one, while any hybrid's values are single points. An adsorption energy is from the clean slab and the free atom, and is negative where the atom binds. Against 26 measured adsorption energies of metal atoms, nearly all on metals, r²SCAN+rVV10's median error is 26% (0.53 eV; always guessing the measured median gives 15%), and it binds too strongly in 21. That misses our mark of 10%."], "members": [{"member": "Nb(100)", "note": "Its own record lists a doubt.", "r²SCAN+rVV10": -4.577, "PBEsol": -5.637, "RPBE": -4.512}, {"member": "Nb(110)", "note": "Its own record lists a doubt.", "r²SCAN+rVV10": -4.19, "PBEsol": -5.011, "RPBE": -4.086}], "agreement": {"margin": 0.02, "all methods": {"on_each_member's_sign": {"agree": 2, "disagree": 0}, "on_each_pair's_order": {"agree": 1, "disagree": 0}}, "PBEsol against r²SCAN+rVV10": {"on_each_member's_sign": {"agree": 2, "disagree": 0}, "on_each_pair's_order": {"agree": 1, "disagree": 0}, "mean_difference": -0.94, "mean_absolute_difference_as_percent_of_the_mean_size": 21.5, "mean_absolute_difference_in_changes_between_members_as_percent_of_their_mean_size": 61.8}, "RPBE against r²SCAN+rVV10": {"on_each_member's_sign": {"agree": 2, "disagree": 0}, "on_each_pair's_order": {"agree": 1, "disagree": 0}, "mean_difference": 0.0845, "mean_absolute_difference_as_percent_of_the_mean_size": 1.9, "mean_absolute_difference_in_changes_between_members_as_percent_of_their_mean_size": 10.1}}}]}